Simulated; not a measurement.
{"material": "amorphous Zr₇₈Nb₂₂", "nominal_atomic_percent": {"Nb": 22.0, "Zr": 78.0}, "how_its_cells_were_made": "The learned potential PET-MAD-S 1.6 cooled 6 melts of about 100 atoms (starting temperature 1900 to 2100 K) at 15 to 140 K/ps, with its pressure corrected to DFT's, to 45% of their starting temperature, and then to 300 K in a few ps. VASP, in r²SCAN at one k-point, without spin, then relaxed each glass's atoms and volume at 0 K. So fast a quench leaves more disorder than a real glass has, and the composition may really crystallise or unmix.", "cell": "Number 4 of 5. One cell's values scatter about the glass's.", "atoms_in_the_cell": {"Nb": 22, "Zr": 78}, "structure": {"method": "A learned potential's quench, relaxed in r²SCAN by VASP.", "cubic_cell_side_angstrom": 13.04, "positions_angstrom": {"Nb": [[7.66, 4.62, 3.45], [0.46, 3.2, 5.33], [3.76, 2.58, 9.43], [2.25, 9.86, 11.98], [4.57, 0.91, 7.34], [9.45, 3.52, 10.01], [7.59, 5.5, 8.99], [12.44, 0.73, 5.96], [8.6, 3.33, 7.23], [5.03, 2.66, 2.83], [1.59, 1.79, 3.36], [8.86, 9.19, 2.54], [10.22, 4.25, 2.15], [10.2, 5.49, 7.99], [6.38, 7.99, 8.04], [7.25, 0.4, 7.06], [8.96, 8.02, 8.54], [9.8, 1.18, 5.92], [6.92, 7.26, 3.37], [10.4, 3.94, 5.12], [10.1, 3.81, 12.55], [5.05, 5.19, 4.22]], "Zr": [[4.02, 7.62, 2.84], [3.46, 2.89, 5.34], [13.0, 10.72, 6.62], [11.04, 8.14, 6.56], [1.27, 8.03, 6.92], [6.53, 2.69, 9.1], [7.17, 4.78, 11.7], [8.41, 1.65, 3.32], [6.93, 7.83, 10.88], [0.09, 11.87, 11.52], [11.56, 2.82, 7.92], [5.14, 2.35, 11.98], [12.47, 12.83, 8.73], [3.62, 7.7, 8.72], [7.88, 11.91, 4.58], [7.76, 10.62, 9.32], [0.07, 3.19, 0.53], [10.28, 1.05, 0.77], [2.49, 5.93, 5.28], [5.86, 10.98, 6.91], [3.06, 12.49, 2.44], [1.43, 1.86, 11.04], [2.12, 0.07, 5.94], [11.01, 10.04, 9.35], [4.58, 10.12, 10.19], [1.49, 2.23, 7.93], [3.09, 10.42, 7.27], [12.49, 8.84, 11.92], [5.89, 10.2, 3.54], [8.34, 11.68, 1.31], [4.93, 7.96, 5.75], [2.05, 5.11, 8.43], [6.6, 11.15, 12.15], [11.28, 10.87, 1.15], [12.65, 5.17, 3.21], [1.6, 7.23, 1.02], [8.1, 9.05, 5.75], [9.21, 0.7, 8.91], [3.47, 12.55, 12.26], [5.89, 0.27, 1.4], [10.43, 12.52, 3.54], [4.16, 7.46, 12.29], [5.02, 0.1, 4.62], [9.94, 6.69, 4.05], [1.12, 9.9, 9.41], [12.14, 7.21, 9.15], [2.57, 12.6, 9.37], [11.45, 1.56, 11.08], [6.76, 8.55, 0.78], [7.43, 3.11, 1.0], [2.53, 4.56, 2.48], [11.35, 7.85, 1.66], [0.35, 0.25, 1.07], [1.53, 7.05, 10.89], [9.43, 9.22, 12.27], [6.48, 2.7, 5.44], [2.53, 4.63, 12.17], [12.65, 5.49, 6.49], [8.63, 6.24, 0.96], [9.91, 11.43, 6.88], [5.78, 12.91, 9.76], [9.8, 6.42, 10.99], [12.16, 5.87, 12.94], [5.01, 4.83, 7.27], [11.71, 2.06, 3.15], [4.76, 5.36, 10.14], [2.79, 10.0, 4.34], [5.32, 5.27, 1.14], [0.37, 11.94, 3.77], [1.2, 10.16, 1.6], [10.95, 9.82, 4.23], [0.43, 8.02, 3.95], [7.98, 1.23, 11.74], [9.83, 11.97, 11.42], [4.27, 10.08, 0.99], [7.77, 6.05, 6.07], [12.58, 4.4, 10.35], [3.03, 2.14, 0.82]]}}, "density": {"method": "The volume that VASP's r²SCAN gave after the learned potential's quench.", "known_error": "Against 31 measured amorphous metals it was 3% high on average, and its root-mean-square error in a change was 9%.", "g_per_cm3": 6.86}, "resistivity": {"method": "Calculated by the Kubo–Greenwood formula, in r²SCAN without spin, by our plane-wave PAW DFT code, at 500 eV on a shifted 3×3×3 mesh. The formula's delta function is broadened to a half-width of 0.1 eV at 1/e of its height. The conductivity is averaged over the axes. The structure is VASP's relaxed one, with no thermal motion, so the temperature enters only by the Fermi function. Spin–orbit coupling, localisation beyond the cell, and a real sample's impurities, voids and surfaces are left out.", "known_error": "It narrowly missed our bar on 93 measured amorphous metals with under 40% of Mn, Fe and Co. It was about 10% low on average, and the root-mean-square error of the logarithm was 26% (32% among films), against 53% for one constant. By a split made afterwards, the 71 that are based on transition metals give 21% against 28%, with 83% of clearly different pairs in the right order, where our bar is 85%. All ten that measure over 300 µΩ cm came out at 0.4 to 0.7 of that. Only one of the 93 held nitrogen, and none was a boride or phosphide of an early transition metal.", "cautions": ["Some of these results are doubtful; see the notes after them."], "at_300_k_microohm_cm": 139.0, "at_other_broadenings_microohm_cm": {"0.05 eV": 144.0, "0.2 eV": 135.0, "0.4 eV": 128.0}, "notes_on_the_results": {"cautions": ["In this cell, the program found no broadening at which the conductivity is level at 300 K.", "Among the checked alloys that were calculated at 100 to 200 µΩ cm, one constant did as well as this method (22%), so a small difference from another such alloy may not be real."]}}, "density_of_states": {"method": "Our sums over the same levels, in r²SCAN without spin, by our plane-wave PAW DFT code, each broadened by exp(−x²/s²) with s = 0.15 eV, and counting both spins.", "known_error": "It wasn't checked against measurements. A measured Sommerfeld coefficient is larger than the bare one, by the electrons' coupling to vibrations and spins.", "at_the_fermi_level_per_ev_and_atom": 1.1}, "run_times": ["r²SCAN ground state and Kubo–Greenwood sums in our DFT code (100 atoms): 396 s on 16 vCPUs (AMD EPYC)."]}